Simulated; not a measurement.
{"material": "amorphous SiO₂/largely crystalline HfO₂ with an oxide layer of 50% Ce and 50% Zr", "family": "dipole layers between amorphous silica and largely crystalline hafnia", "design": {"dopant": "Ce", "codopant": "Zr", "share": 50}, "added_cations_1e14_per_cm2": {"Ce": 3.63, "Zr": 3.63}, "method": "Learned potentials made this structure. NEP89 quenched the two films, and PET-MAD relaxed them, and then, with every mass set to 25 u, melted the middle of the stack at 5000 K, held it at 3200 K for 4.5 ps, cooled it to 1400 K in 9 ps and then to 100 K, and relaxed it. r²SCAN at 500 eV (PAW, Γ point, dipole correction) then relaxed it for up to 12 steps, towards 0.12 eV/Å. Atoms tagged 0 stayed where the potentials put them, and those tagged 2 moved as one body. The undoped stacks' and crystalline oxides' values were calculated beforehand in the DFT code, with the same PAW files. A threshold shift is the vacuum step of a blank, which is the same stack with a layer of HfO₂, less this stack's.", "check_against_measurements": "This method missed its check: for six elements, differences between mean shifts were 0.32 V off, where 0.25 was allowed and predicting no change gives 0.44. That supports a large change's direction, and not its size. The other quantities are unchecked. No measured shift was compared for Ce. No measured shift was compared for Zr.", "limits": "There is no silicon channel, gate metal or fixed charge, and the layer was put at the interface by hand. The potentials have no explicit long-range electrostatics. PET-MAD's energies favour large dipoles more than r²SCAN's do, so it probably exaggerates differences between layers. The slab's free faces can set its gap. The melt's height is fixed by an assumed volume for each oxide, which the added thickness mostly repeats.", "note": "This is one small glass. Its step scatters from glass to glass by 0.6 to 1.2 V, depending on the layer, so only the mean of many is a prediction. A state's shares are as the DFT code divides it among the atoms, and another division would give other shares.", "zero_of_the_shifts": "The blank only adds HfO₂ to HfO₂, which should shift nothing, yet its vacuum step lies 0.26 ± 0.05 V from that of the stack with no layer, for an unknown cause. So the zero of these shifts is unsure by about that much, and those from the blank were mostly more negative than the measured ones.", "threshold_shift_of_all_cells_V": {"mean": -0.404, "standard_error": 0.06, "cells": 124, "mean_from_the_stack_with_no_layer": -0.144}, "r2SCAN": {"vacuum_step_hafnia_less_silica_eV": -0.39, "slab_gap_eV": 0.676, "highest_filled_state_shares": {"O": 0.95, "Si": 0.0, "Hf": 0.04, "Ce": 0.01, "Zr": 0.0}, "lowest_empty_state_shares": {"O": 0.04, "Si": 0.0, "Hf": 0.0, "Ce": 0.96, "Zr": 0.0}, "threshold_shift_V": -1.465, "largest_force_left_eV_per_angstrom": 0.099, "dopants": {"Ce": {"effective_coordination_number": 5.31, "oxygen_bond_angstrom": 2.266, "share_of_its_oxygens_on_Si": 0.48, "share_of_its_oxygens_on_Hf": 0.52}, "Zr": {"effective_coordination_number": 5.34, "oxygen_bond_angstrom": 2.086, "share_of_its_oxygens_on_Si": 0.7, "share_of_its_oxygens_on_Hf": 0.2}}, "Si_O_Si_bridges": 37, "oxygens_on_one_Si": 22, "O_O_bonds": 0}, "structure_from_the_learned_potentials": {"cell_angstrom": [10.5, 10.5, 29.0], "elements": "O O O O O O O O O O Si O O Si O Si O Si Si Si O O Si O Si Si O O O O O O O O O Si Si Si Si O O O O Si Si Si Si O O O O O O Si O Si Si Si O Si Si O O O Si O O O O O O O Hf O O Hf O O O Hf Hf O Hf O Hf Hf Hf Hf O Hf O O Hf O O O Hf Hf Hf O O O O O O O O O O O O Hf Hf O Hf Hf O O O Hf O O Hf O O O O O Hf O O O O O O Hf O O Hf O O O O Hf O O Ce O Zr O Ce O O O O O O Zr O Zr O O Zr O O O Ce Ce", "tags": "000000101001100110010111001110000001011111110011010100101011101010111111111211222211112211212122112222211112221211221211111121212122122122112222111111111111111111111111", "positions_angstrom": [[5.554, 1.892, 6.01], [6.562, 4.452, 5.501], [10.26, 9.547, 7.447], [0.335, 1.472, 8.566], [4.855, 10.169, 7.374], [3.696, 0.195, 5.033], [1.642, 1.549, 14.723], [0.95, 10.071, 5.12], [9.617, 6.617, 12.937], [6.982, 8.707, 7.475], [5.445, 3.518, 6.304], [1.703, 9.927, 13.423], [4.91, 5.195, 15.11], [2.313, 3.588, 5.937], [0.058, 5.784, 7.712], [3.444, 7.485, 9.417], [2.734, 5.273, 13.673], [0.138, 5.9, 6.098], [1.889, 1.726, 8.169], [7.094, 8.248, 17.464], [4.656, 7.613, 8.279], [2.036, 6.888, 8.855], [4.205, 5.946, 13.843], [7.904, 3.702, 9.438], [2.177, 0.62, 5.494], [10.296, 10.442, 8.776], [8.984, 2.148, 11.083], [6.474, 3.077, 14.581], [10.036, 0.021, 11.883], [8.821, 9.131, 5.416], [3.919, 3.954, 5.846], [5.776, 3.847, 7.894], [0.394, 7.495, 5.748], [2.238, 0.575, 7.102], [6.264, 9.827, 5.234], [5.896, 9.914, 11.228], [7.304, 8.705, 5.862], [5.02, 3.599, 15.125], [0.906, 5.737, 9.144], [0.441, 4.389, 12.413], [8.867, 10.49, 9.506], [6.157, 5.446, 9.962], [3.316, 8.915, 10.161], [2.622, 3.266, 10.454], [7.601, 5.665, 5.944], [6.919, 4.729, 8.698], [8.779, 0.553, 11.031], [4.078, 0.162, 14.226], [7.612, 5.646, 7.566], [4.083, 3.895, 10.688], [9.173, 5.46, 5.497], [7.301, 0.196, 11.58], [2.057, 3.175, 7.485], [10.387, 9.056, 5.904], [0.956, 9.858, 9.752], [5.102, 0.3, 5.89], [4.874, 5.301, 10.962], [5.566, 8.991, 8.24], [1.645, 4.36, 9.725], [2.556, 0.077, 14.735], [7.897, 3.33, 11.029], [7.103, 7.134, 5.407], [3.847, 6.458, 10.567], [1.957, 2.213, 5.071], [9.932, 5.502, 11.838], [1.336, 4.87, 5.587], [5.965, 9.474, 9.697], [8.498, 4.635, 11.82], [2.145, 2.488, 11.811], [10.352, 6.056, 10.351], [2.774, 1.864, 9.522], [4.739, 0.562, 11.528], [2.922, 5.969, 19.688], [7.218, 9.316, 18.675], [6.121, 9.084, 16.394], [1.406, 7.175, 22.434], [1.351, 7.051, 20.372], [8.464, 1.537, 20.175], [8.405, 5.81, 23.91], [10.156, 4.51, 23.539], [4.908, 1.926, 22.437], [4.908, 5.807, 23.906], [10.373, 0.474, 19.802], [9.432, 1.946, 14.126], [0.17, 2.245, 16.27], [6.768, 5.853, 19.76], [6.654, 9.759, 23.536], [6.658, 4.514, 23.537], [8.783, 5.495, 15.6], [3.208, 0.221, 19.878], [6.654, 8.287, 22.144], [3.665, 4.094, 19.151], [1.405, 1.925, 22.438], [6.53, 4.078, 18.666], [1.404, 8.615, 23.959], [8.403, 0.557, 23.914], [4.997, 2.752, 18.433], [10.303, 0.171, 13.848], [10.153, 9.761, 23.537], [3.156, 3.036, 22.153], [10.156, 3.037, 22.151], [8.402, 8.616, 23.956], [4.909, 3.367, 23.964], [1.297, 4.572, 20.03], [1.546, 9.779, 19.333], [4.869, 6.586, 20.217], [5.01, 1.714, 20.3], [4.902, 0.557, 23.909], [10.156, 8.286, 22.147], [3.155, 8.288, 22.147], [0.372, 7.256, 15.657], [8.405, 7.175, 22.432], [1.856, 3.068, 18.885], [8.466, 4.462, 20.116], [4.904, 7.175, 22.432], [3.157, 4.51, 23.539], [0.315, 3.99, 15.054], [1.406, 5.806, 23.907], [8.895, 9.414, 14.211], [8.371, 3.069, 18.66], [8.49, 8.417, 16.59], [4.82, 9.657, 19.808], [10.072, 5.782, 19.817], [0.032, 1.923, 18.362], [8.406, 3.368, 23.964], [8.386, 6.981, 20.338], [10.153, 5.758, 21.952], [4.697, 2.936, 16.515], [8.406, 1.924, 22.439], [6.591, 0.356, 14.353], [1.405, 3.364, 23.967], [3.148, 0.509, 21.952], [10.15, 0.26, 16.03], [3.156, 5.76, 21.953], [10.151, 0.508, 21.954], [6.502, 0.218, 19.822], [4.905, 8.615, 23.96], [6.653, 0.509, 21.953], [0.569, 5.532, 16.775], [6.704, 1.472, 18.179], [1.402, 0.556, 23.911], [6.657, 5.759, 21.949], [6.658, 3.037, 22.15], [3.154, 9.762, 23.537], [4.066, 7.499, 14.163], [10.239, 6.904, 18.14], [8.572, 3.942, 14.374], [3.241, 1.554, 18.391], [5.536, 1.627, 13.171], [6.58, 2.872, 11.832], [0.562, 8.772, 17.318], [1.642, 3.522, 16.978], [8.657, 2.581, 16.563], [1.52, 1.672, 20.398], [6.742, 6.794, 17.989], [9.886, 4.441, 18.08], [5.727, 8.772, 12.299], [5.591, 8.758, 14.327], [6.96, 7.369, 14.406], [8.912, 7.416, 14.686], [2.205, 6.169, 17.794], [5.136, 5.521, 12.537], [1.811, 3.56, 13.616], [4.069, 2.924, 13.929], [9.634, 9.812, 18.475], [2.217, 9.79, 16.081], [2.322, 10.415, 11.213], [7.837, 0.246, 16.134]]}, "structure_after_r2SCAN": {"cell_angstrom": [10.5, 10.5, 29.0], "elements": "O O O O O O O O O O Si O O Si O Si O Si Si Si O O Si O Si Si O O O O O O O O O Si Si Si Si O O O O Si Si Si Si O O O O O O Si O Si Si Si O Si Si O O O Si O O O O O O O Hf O O Hf O O O Hf Hf O Hf O Hf Hf Hf Hf O Hf O O Hf O O O Hf Hf Hf O O O O O O O O O O O O Hf Hf O Hf Hf O O O Hf O O Hf O O O O O Hf O O O O O O Hf O O Hf O O O O Hf O O Ce O Zr O Ce O O O O O O Zr O Zr O O Zr O O O Ce Ce", "tags": "000000101001100110010111001110000001011111110011010100101011101010111111111211222211112211212122112222211112221211221211111121212122122122112222111111111111111111111111", "positions_angstrom": [[5.554, 1.892, 6.01], [6.562, 4.452, 5.501], [10.26, 9.547, 7.447], [0.335, 1.472, 8.566], [4.855, 10.169, 7.374], [3.696, 0.195, 5.033], [1.916, 1.686, 14.752], [0.95, 10.071, 5.12], [9.743, 6.689, 12.903], [6.982, 8.707, 7.475], [5.445, 3.518, 6.304], [1.963, 10.13, 13.364], [5.156, 5.256, 15.099], [2.313, 3.588, 5.937], [0.058, 5.784, 7.712], [3.456, 7.484, 9.412], [2.924, 5.359, 13.743], [0.138, 5.9, 6.098], [1.889, 1.726, 8.169], [7.373, 8.26, 17.508], [4.656, 7.613, 8.279], [2.066, 6.896, 8.814], [4.402, 6.026, 13.873], [7.939, 3.737, 9.437], [2.177, 0.62, 5.494], [10.296, 10.442, 8.776], [9.081, 2.171, 11.049], [6.682, 3.11, 14.549], [10.104, 0.054, 11.922], [8.821, 9.131, 5.416], [3.919, 3.954, 5.846], [5.776, 3.847, 7.894], [0.394, 7.495, 5.748], [2.238, 0.575, 7.102], [6.264, 9.827, 5.234], [5.936, 9.972, 11.222], [7.304, 8.705, 5.862], [5.242, 3.657, 15.115], [0.94, 5.75, 9.117], [0.63, 4.513, 12.414], [8.895, 10.464, 9.551], [6.171, 5.484, 9.94], [3.35, 8.929, 10.136], [2.667, 3.305, 10.449], [7.601, 5.665, 5.944], [6.919, 4.729, 8.698], [8.848, 0.578, 11.061], [4.352, 0.271, 14.275], [7.612, 5.646, 7.566], [4.126, 3.934, 10.696], [9.173, 5.46, 5.497], [7.345, 0.267, 11.598], [2.057, 3.175, 7.485], [10.387, 9.056, 5.904], [1.005, 9.909, 9.738], [5.102, 0.3, 5.89], [4.914, 5.345, 10.964], [5.566, 8.991, 8.24], [1.686, 4.377, 9.701], [2.811, 0.226, 14.716], [8.001, 3.365, 11.025], [7.103, 7.134, 5.407], [3.845, 6.475, 10.582], [1.957, 2.213, 5.071], [10.055, 5.553, 11.826], [1.336, 4.87, 5.587], [5.983, 9.495, 9.698], [8.653, 4.648, 11.817], [2.222, 2.526, 11.816], [10.422, 6.108, 10.335], [2.794, 1.892, 9.511], [4.789, 0.629, 11.515], [3.328, 5.994, 19.71], [7.544, 9.318, 18.72], [6.38, 9.109, 16.47], [1.789, 7.191, 22.448], [1.752, 7.073, 20.38], [8.815, 1.591, 20.199], [8.789, 5.825, 23.924], [10.539, 4.526, 23.553], [5.291, 1.942, 22.451], [5.291, 5.822, 23.92], [10.698, 0.576, 19.808], [9.797, 2.125, 14.048], [0.455, 2.406, 16.306], [7.147, 5.874, 19.794], [7.037, 9.775, 23.55], [7.042, 4.529, 23.551], [8.846, 5.585, 15.526], [3.525, 0.238, 19.884], [7.038, 8.302, 22.158], [4.054, 4.11, 19.181], [1.788, 1.94, 22.452], [6.904, 4.089, 18.724], [1.788, 8.631, 23.973], [8.787, 0.573, 23.928], [5.375, 2.779, 18.442], [10.544, 0.315, 13.857], [10.537, 9.776, 23.551], [3.54, 3.052, 22.167], [10.539, 3.052, 22.165], [8.786, 8.632, 23.97], [5.292, 3.382, 23.978], [1.663, 4.607, 19.996], [1.821, 9.853, 19.272], [5.261, 6.611, 20.244], [5.38, 1.735, 20.302], [5.286, 0.573, 23.923], [10.539, 8.302, 22.161], [3.539, 8.303, 22.161], [0.627, 7.279, 15.646], [8.788, 7.19, 22.446], [2.256, 3.099, 18.885], [8.891, 4.495, 20.137], [5.288, 7.191, 22.446], [3.54, 4.526, 23.553], [0.573, 4.145, 15.114], [1.79, 5.821, 23.921], [9.227, 9.496, 14.307], [8.769, 3.148, 18.688], [8.769, 8.441, 16.636], [5.149, 9.697, 19.795], [10.474, 5.857, 19.831], [0.339, 2.079, 18.398], [8.79, 3.383, 23.978], [8.766, 7.016, 20.332], [10.536, 5.773, 21.966], [5.015, 3.016, 16.537], [8.789, 1.94, 22.453], [6.883, 0.417, 14.441], [1.788, 3.38, 23.981], [3.531, 0.524, 21.966], [10.411, 0.433, 16.013], [3.539, 5.775, 21.967], [10.535, 0.524, 21.968], [6.834, 0.244, 19.866], [5.288, 8.63, 23.974], [7.036, 0.524, 21.967], [1.026, 5.639, 16.815], [7.067, 1.46, 18.176], [1.786, 0.572, 23.925], [7.041, 5.774, 21.963], [7.042, 3.053, 22.164], [3.537, 9.778, 23.551], [4.292, 7.57, 14.249], [10.701, 7.019, 18.174], [8.772, 4.006, 14.386], [3.618, 1.57, 18.402], [5.776, 1.633, 13.227], [6.692, 2.913, 11.828], [0.798, 8.908, 17.288], [2.002, 3.587, 16.988], [8.925, 2.658, 16.549], [1.882, 1.706, 20.392], [7.053, 6.795, 18.01], [10.207, 4.566, 18.0], [5.788, 8.875, 12.341], [5.822, 8.84, 14.392], [7.216, 7.521, 14.366], [9.177, 7.492, 14.686], [2.662, 6.209, 17.796], [5.253, 5.606, 12.515], [1.99, 3.664, 13.623], [4.276, 2.987, 13.94], [9.87, 10.093, 18.365], [2.439, 9.882, 16.014], [2.439, 10.496, 11.152], [8.132, 0.293, 16.311]]}, "run_times": ["melt and quench of 2 cells with the learned potential PET-MAD, 64 runs (168 atoms): 3,961 to 6,236 s each on 4 vCPUs (AMD EPYC, Intel Xeon).", "r²SCAN relaxation, 126 runs (168 atoms): 419 to 7,261 s each on 16 vCPUs (AMD EPYC, Intel Xeon).", "HSE06 single point, 4 runs (168 atoms): 572 to 2,660 s each on 16 vCPUs (AMD EPYC, Intel Xeon).", "r²SCAN relaxation, with no result as it passed its time limit: 21,604 s on 16 vCPUs (AMD EPYC)."]}